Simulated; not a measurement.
{"case": "Bi in place of As at the interface of Al₀.₂₅Ga₀.₇₅As on GaAs(001)", "method": "The results below are calculated by density functional theory, and not measured. Each follows the name of its functional. The learned potential PET-MAD relaxed 72 starting structures. From its lowest and displacements of the best, r²SCAN in our DFT code (PAW, 500 eV, Gaussian smearing of 0.1 eV) relaxed 18 to 0.02 eV/Å on a shifted 3×3 k-mesh, and gave the listed sites' values on 7×7. The cell keeps the clean superlattice's size. HSE06, also in our DFT code, ran on the whole cell at r²SCAN's structures. Its value is its difference from r²SCAN on 2×2, added to r²SCAN's. Taking that on 2×2 with another shift instead moves the energies and shifts that are given by up to 0.01 eV. Band edges are the bulk crystal's in the same functional, placed in the cell by the potential at its atoms. For the lower density, only each region's lowest site, and any undistorted rival of a distorted one, were relaxed again by r²SCAN in a wider cell, with spin where they had it and values on 4×4. The meshes leave a change of under about 0.03 eV between the densities unresolved. A site has spin only where a moment is given. Nothing has spin–orbit coupling.", "check_against_measurements": "Eight partition energies, of B, P and As between Si or Ge and SiGe and of Be and Zn at junctions on GaAs and InP, were compared with values worked out from measured concentrations, after scaling to the measured alloy where that differed. r²SCAN had the preferred side right in all eight and missed them by 0.05 eV (root mean square), and HSE06 by 0.07 eV, against 0.12 eV for guessing no preference. Arsenic was tested only against Ge, and the values on Si are means over two ordered alloys, of which that with 25% Ge gave P no preference. No measurement tested the segregation energies to the interface itself, the shifts, the offsets, any interstitial, any other dopant or host, or any other sort of junction.", "numerical_checks": "In 13 cases at such junctions, r²SCAN single points in VASP came within 0.02 eV of our DFT code's for one segregation energy each and any shift, and a finer k-mesh moved those by up to 0.02 eV. A longer search found no lower site for that energy. In eight more, with Li, Na, Cu, Br, Tl, Pb, Sc and Cd, r²SCAN in VASP came within 0.03 eV.", "limits": "This is one ordered interface at 0 K, with one dopant atom in each cell. It has no steps, dislocations, vacancies, clusters or second phases, which can dominate a real sample, and nothing tests whether so much of the dopant would dissolve.", "interface": "Calculated figures here are r²SCAN's, unless another method is named. The cell is a coherent (001) superlattice of 28 Å of GaAs and 28 Å of Al₀.₂₅Ga₀.₇₅As, in the zinc-blende structure, at r²SCAN's lattice constant of GaAs (a = 5.667 Å). The Al₀.₂₅Ga₀.₇₅As has under 0.1% of strain. The Al₀.₂₅Ga₀.₇₅As is an ordered stand-in for the random alloy, in which every As has one Al and three Ga neighbours. Its cation planes are alternately half Al and pure Ga, and the boundary is taken at the plane of Ga before the first with Al. The atoms and the period were relaxed in r²SCAN from the ideal lattice's sites. No intermixed or stepped interface was tried, and there are no dislocations.", "definitions": "The segregation energy is that of the cell with Bi on the lowest site found at the interface, less that with it on the lowest found in one side's interior, both in place of As. It is negative where the dopant prefers the interface, which reaches from about 4.5 Å under the boundary to 3.5 Å over it. The boundary is the height at which GaAs, below, meets Al₀.₂₅Ga₀.₇₅As. The energies in sites count from that lowest site at the interface. Every cell is neutral and has one dopant, so in an interior too the dopants form a sheet. Its carriers can pass to the other side, 1 to 2 nm away, so that reference isn't a bulk crystal's at a set Fermi level. The shift is the rise that the dopant gives to the bands of Al₀.₂₅Ga₀.₇₅As against those of GaAs, from the electrostatic potential at each side's deep atoms, followed along its slope to the boundary. Only one of the cell's two interfaces is doped. An offset is the edge of Al₀.₂₅Ga₀.₇₅As less that of GaAs. It wasn't tried in place of Ga or Al or as an interstitial, where it may lie lower.", "dopant_density_in_1e14_per_cm2": 1.56, "segregation_energy_eV": {"from the interior of GaAs": {"r2SCAN": 0.0, "HSE06": 0.0}, "from the interior of Al₀.₂₅Ga₀.₇₅As": {"r2SCAN": -0.1, "HSE06": -0.08}}, "band_offset_shift_eV": {"r2SCAN": 0.0, "HSE06": 0.0}, "lowest_site_at_the_interface": {"relaxed_in": "r2SCAN", "place": "the fourth atomic layer of GaAs", "sort": "in place of As", "height_over_the_boundary_A": -4.3, "neighbours": "4 Ga at 2.63 Å", "replaces_atom": 65}, "partition_energy_eV": {"inside Al₀.₂₅Ga₀.₇₅As less inside GaAs": {"r2SCAN": 0.1, "HSE06": 0.08}}, "band_offsets_eV": {"r2SCAN": {"clean": {"valence": -0.13, "conduction": 0.21}, "doped": {"valence": -0.13, "conduction": 0.21}}, "HSE06": {"clean": {"valence": -0.13, "conduction": 0.19}, "doped": {"valence": -0.13, "conduction": 0.19}}}, "at_a_lower_density_in_r2SCAN": {"dopant_density_in_1e14_per_cm2": 0.78, "segregation_energy_eV": {"from the interior of GaAs": 0.0, "from the interior of Al₀.₂₅Ga₀.₇₅As": -0.1}, "band_offset_shift_eV": 0.0, "neighbours_at_the_interface": "4 Ga at 2.64 Å"}, "sites": [{"relaxed_in": "r2SCAN", "place": "the interior of GaAs", "sort": "in place of As", "height_over_the_boundary_A": -15.6, "neighbours": "4 Ga at 2.63 Å", "replaces_atom": 33, "counts_as_the_interface": false, "energy_eV": {"r2SCAN": 0.0, "HSE06": 0.0}}, {"relaxed_in": "r2SCAN", "place": "the eighth atomic layer of GaAs", "sort": "in place of As", "height_over_the_boundary_A": -9.9, "neighbours": "4 Ga at 2.63 Å", "replaces_atom": 49, "counts_as_the_interface": false, "energy_eV": {"r2SCAN": 0.0}}, {"relaxed_in": "r2SCAN", "place": "the fourth atomic layer of GaAs", "sort": "in place of As", "height_over_the_boundary_A": -4.3, "neighbours": "4 Ga at 2.63 Å", "replaces_atom": 65, "counts_as_the_interface": true, "energy_eV": {"r2SCAN": 0.0, "HSE06": 0.0}, "band_offset_shift_eV": {"r2SCAN": 0.0, "HSE06": 0.0}}, {"relaxed_in": "r2SCAN", "place": "the second atomic layer of GaAs", "sort": "in place of As", "height_over_the_boundary_A": -1.4, "neighbours": "4 Ga at 2.63 Å", "replaces_atom": 73, "counts_as_the_interface": true, "energy_eV": {"r2SCAN": 0.0, "HSE06": 0.0}, "band_offset_shift_eV": {"r2SCAN": 0.0, "HSE06": 0.0}}, {"relaxed_in": "r2SCAN", "place": "the first atomic layer of Al₀.₂₅Ga₀.₇₅As", "sort": "in place of As", "height_over_the_boundary_A": 1.4, "neighbours": "3 Ga at 2.63 Å and 1 Al at 2.64 Å", "replaces_atom": 81, "counts_as_the_interface": true, "energy_eV": {"r2SCAN": 0.09}, "band_offset_shift_eV": {"r2SCAN": -0.01}}, {"relaxed_in": "r2SCAN", "place": "the interior of Al₀.₂₅Ga₀.₇₅As", "sort": "in place of As", "height_over_the_boundary_A": 12.8, "neighbours": "3 Ga at 2.63 Å and 1 Al at 2.64 Å", "replaces_atom": 113, "counts_as_the_interface": false, "energy_eV": {"r2SCAN": 0.1, "HSE06": 0.08}}], "change_in_an_electrons_potential_energy": {"about": "In r²SCAN, with the dopant on that lowest site: the median over the other atoms in slices of 4 Å, against the deep atoms of GaAs.", "height_over_the_boundary_A": [-26, -22, -18, -14, -10, -6, -1, 2, 6, 10, 14, 18, 22, 26, 28], "eV": [0.0, 0.0, 0.0, 0.0, -0.01, -0.01, -0.01, 0.0, 0.0, 0.0, 0.0, 0.0, 0.0, 0.0, 0.0]}, "structures": {"about": "Cartesian positions in Å, both relaxed in r²SCAN. The doped one has the lowest site at the interface, and began from PET-MAD's relaxed structure. Atoms count from 1.", "cell": [[8.0147, 0.0, 0.0], [0.0, 8.0147, 0.0], [0.0, 0.0, 56.6979]], "boundary_z": 27.62, "clean": ["As 4.007 2.005 0.701", "As -0.001 6.013 0.701", "As 4.007 6.010 0.701", "As -0.001 2.002 0.701", "Ga -0.001 0.000 2.118", "Ga 4.007 4.007 2.118", "Ga 4.007 0.000 2.116", "Ga 0.000 4.007 2.116", "As 2.004 0.000 3.534", "As 6.011 4.007 3.534", "As 6.010 0.000 3.534", "As 2.003 4.007 3.534", "Ga 2.004 2.003 4.951", "Ga 6.011 6.011 4.951", "Ga 2.004 6.011 4.951", "Ga 6.011 2.004 4.951", "As 4.008 2.003 6.367", "As 0.000 6.011 6.368", "As 4.007 6.010 6.368", "As 0.000 2.003 6.367", "Ga 0.000 0.000 7.784", "Ga 4.007 4.007 7.784", "Ga 4.007 0.000 7.784", "Ga 0.000 4.007 7.784", "As 2.004 0.000 9.201", "As 6.011 4.007 9.201", "As 6.011 0.000 9.201", "As 2.004 4.007 9.201", "Ga 2.004 2.003 10.618", "Ga 6.011 6.011 10.618", "Ga 2.003 6.011 10.618", "Ga 6.011 2.004 10.618", "As 4.007 2.004 12.035", "As 0.000 6.011 12.035", "As 4.007 6.011 12.035", "As 0.000 2.004 12.034", "Ga -0.001 0.000 13.451", "Ga 4.007 4.008 13.451", "Ga 4.007 0.000 13.452", "Ga -0.001 4.007 13.451", "As 2.003 0.001 14.868", "As 6.010 4.008 14.868", "As 6.010 0.001 14.868", "As 2.003 4.008 14.868", "Ga 2.003 2.004 16.284", "Ga 6.010 6.012 16.285", "Ga 2.003 6.012 16.285", "Ga 6.010 2.005 16.284", "As 4.006 2.004 17.701", "As -0.001 6.012 17.701", "As 4.006 6.012 17.701", "As -0.001 2.005 17.701", "Ga -0.001 0.001 19.118", "Ga 4.006 4.008 19.118", "Ga 4.006 0.001 19.119", "Ga -0.001 4.008 19.118", "As 2.002 0.001 20.535", "As 6.009 4.008 20.535", "As 6.009 0.001 20.535", "As 2.002 4.008 20.535", "Ga 2.002 2.004 21.952", "Ga 6.009 6.011 21.952", "Ga 2.002 6.012 21.952", "Ga 6.010 2.004 21.952", "As 4.006 2.004 23.368", "As -0.002 6.011 23.368", "As 4.005 6.012 23.368", "As -0.002 2.005 23.368", "Ga -0.001 0.001 24.784", "Ga 4.006 4.008 24.784", "Ga 4.006 0.000 24.786", "Ga -0.001 4.008 24.786", "As 2.001 0.000 26.201", "As 6.008 4.007 26.201", "As 6.011 0.000 26.201", "As 2.004 4.007 26.201", "Ga 2.003 2.003 27.618", "Ga 6.010 6.011 27.618", "Ga 2.003 6.011 27.618", "Ga 6.010 2.003 27.618", "As 4.007 2.003 29.037", "As 0.000 6.011 29.037", "As 4.007 6.011 29.037", "As -0.001 2.003 29.037", "Al 0.000 0.000 30.454", "Al 4.008 4.007 30.453", "Ga 4.007 0.000 30.456", "Ga -0.001 4.007 30.456", "As 2.001 -0.001 31.872", "As 6.009 4.006 31.872", "As 6.013 -0.001 31.872", "As 2.006 4.006 31.872", "Ga 2.004 2.003 33.291", "Ga 6.011 6.010 33.291", "Ga 2.004 6.010 33.291", "Ga 6.011 2.003 33.291", "As 4.008 2.004 34.710", "As 0.000 6.012 34.710", "As 4.008 6.009 34.710", "As 0.000 2.002 34.710", "Al 0.000 0.000 36.127", "Al 4.007 4.007 36.127", "Ga 4.007 0.000 36.127", "Ga 0.000 4.007 36.127", "As 2.003 0.000 37.544", "As 6.010 4.007 37.545", "As 6.013 0.000 37.544", "As 2.006 4.007 37.544", "Ga 2.004 2.004 38.964", "Ga 6.011 6.011 38.964", "Ga 2.004 6.011 38.964", "Ga 6.011 2.003 38.964", "As 4.008 2.005 40.383", "As 0.000 6.013 40.383", "As 4.008 6.010 40.383", "As 0.000 2.002 40.383", "Al 0.000 0.000 41.800", "Al 4.007 4.008 41.800", "Ga 4.007 0.000 41.800", "Ga -0.001 4.007 41.800", "As 2.002 0.001 43.217", "As 6.009 4.008 43.217", "As 6.012 0.001 43.217", "As 2.005 4.008 43.217", "Ga 2.003 2.004 44.636", "Ga 6.010 6.011 44.637", "Ga 2.003 6.012 44.636", "Ga 6.010 2.004 44.636", "As 4.006 2.006 46.056", "As -0.001 6.013 46.056", "As 4.006 6.010 46.055", "As -0.001 2.003 46.055", "Al -0.001 0.000 47.473", "Al 4.006 4.008 47.473", "Ga 4.006 0.001 47.472", "Ga -0.001 4.008 47.472", "As 2.001 0.001 48.890", "As 6.008 4.008 48.890", "As 6.011 0.001 48.890", "As 2.003 4.008 48.890", "Ga 2.002 2.005 50.309", "Ga 6.010 6.012 50.309", "Ga 2.002 6.012 50.309", "Ga 6.010 2.004 50.309", "As 4.006 2.007 51.728", "As -0.001 6.014 51.728", "As 4.006 6.010 51.728", "As -0.001 2.002 51.728", "Al -0.001 0.001 53.147", "Al 4.006 4.008 53.147", "Ga 4.006 0.001 53.144", "Ga -0.001 4.008 53.144", "As 2.003 0.000 54.563", "As 6.010 4.008 54.563", "As 6.010 0.001 54.563", "As 2.003 4.007 54.563", "Ga 2.003 2.004 55.982", "Ga 6.010 6.011 55.982", "Ga 2.003 6.011 55.982", "Ga 6.011 2.004 55.982"], "doped": ["As 4.005 2.003 0.698", "As -0.003 6.010 0.699", "As 4.005 6.007 0.698", "As -0.003 1.999 0.698", "Ga -0.003 -0.003 2.112", "Ga 4.005 4.004 2.112", "Ga 4.005 -0.002 2.109", "Ga -0.003 4.004 2.110", "As 2.002 -0.002 3.523", "As 6.009 4.004 3.523", "As 6.008 -0.002 3.523", "As 2.001 4.004 3.523", "Ga 2.001 2.001 4.937", "Ga 6.008 6.008 4.936", "Ga 2.002 6.008 4.936", "Ga 6.008 2.001 4.937", "As 4.005 2.001 6.351", "As -0.002 6.009 6.347", "As 4.005 6.008 6.349", "As -0.002 2.001 6.349", "Ga -0.003 -0.004 7.761", "Ga 4.005 4.005 7.764", "Ga 4.005 -0.003 7.763", "Ga -0.003 4.006 7.761", "As 2.000 -0.004 9.175", "As 6.010 4.007 9.175", "As 6.010 -0.004 9.175", "As 2.000 4.007 9.175", "Ga 1.998 2.001 10.584", "Ga 6.009 6.009 10.591", "Ga 2.000 6.009 10.591", "Ga 6.012 2.001 10.584", "As 4.005 2.001 11.989", "As -0.003 6.009 12.007", "As 4.005 6.009 12.003", "As -0.003 2.001 12.003", "Ga -0.003 -0.001 13.420", "Ga 4.004 3.997 13.407", "Ga 4.004 0.005 13.407", "Ga -0.003 4.003 13.420", "As 2.007 0.005 14.827", "As 6.001 3.998 14.827", "As 6.001 0.005 14.827", "As 2.007 3.998 14.826", "Ga 2.001 2.001 16.254", "Ga 5.990 6.009 16.225", "Ga 2.019 6.008 16.225", "Ga 6.007 2.001 16.254", "As 4.004 2.001 17.676", "As -0.003 6.009 17.597", "As 4.004 6.009 17.668", "As -0.003 2.001 17.669", "Ga -0.003 -0.041 19.039", "Ga 4.004 4.006 19.092", "Ga 4.004 -0.003 19.093", "Ga -0.003 4.044 19.038", "As 1.974 -0.031 20.481", "As 6.035 4.034 20.481", "As 6.035 -0.031 20.481", "As 1.974 4.034 20.481", "Ga 1.878 2.002 21.835", "Ga 6.014 6.009 21.954", "Ga 1.994 6.009 21.954", "Ga 6.134 2.002 21.834", "Bi 4.006 2.001 23.380", "As -0.003 6.008 23.380", "As 4.004 6.010 23.384", "As -0.002 2.002 23.377", "Ga -0.004 -0.008 24.806", "Ga 4.004 4.130 24.925", "Ga 4.004 -0.126 24.928", "Ga -0.003 4.012 24.808", "As 1.969 -0.029 26.279", "As 6.035 4.033 26.280", "As 6.038 -0.029 26.280", "As 1.973 4.032 26.279", "Ga 1.999 2.002 27.667", "Ga 6.046 6.009 27.723", "Ga 1.960 6.009 27.722", "Ga 6.008 2.002 27.667", "As 4.003 2.002 29.086", "As -0.004 6.008 29.167", "As 4.003 6.009 29.094", "As -0.004 2.001 29.094", "Al -0.004 0.015 30.537", "Al 4.003 4.004 30.509", "Ga 4.003 -0.001 30.511", "Ga -0.004 3.987 30.540", "As 2.004 0.004 31.937", "As 5.997 3.998 31.937", "As 6.002 0.004 31.937", "As 2.009 3.998 31.937", "Ga 2.007 2.001 33.359", "Ga 6.005 6.009 33.347", "Ga 2.001 6.009 33.347", "Ga 5.999 2.001 33.359", "As 4.003 2.003 34.780", "As -0.004 6.010 34.762", "As 4.003 6.007 34.766", "As -0.004 2.000 34.766", "Al -0.004 -0.003 36.178", "Al 4.003 4.008 36.185", "Ga 4.003 -0.006 36.185", "Ga -0.005 4.006 36.179", "As 1.996 -0.004 37.595", "As 6.006 4.006 37.595", "As 6.010 -0.004 37.595", "As 1.999 4.006 37.595", "Ga 1.999 2.001 39.009", "Ga 6.008 6.008 39.012", "Ga 1.998 6.008 39.012", "Ga 6.007 2.001 39.009", "As 4.003 2.002 40.424", "As -0.004 6.010 40.428", "As 4.003 6.007 40.426", "As -0.005 1.999 40.426", "Al -0.004 -0.002 41.840", "Al 4.003 4.004 41.839", "Ga 4.003 -0.002 41.839", "Ga -0.004 4.004 41.840", "As 1.998 -0.003 43.253", "As 6.005 4.004 43.252", "As 6.008 -0.002 43.253", "As 2.001 4.004 43.252", "Ga 2.000 2.001 44.668", "Ga 6.007 6.008 44.668", "Ga 2.000 6.008 44.668", "Ga 6.007 2.001 44.668", "As 4.003 2.002 46.084", "As -0.004 6.010 46.083", "As 4.003 6.007 46.084", "As -0.004 1.999 46.084", "Al -0.004 -0.003 47.497", "Al 4.003 4.005 47.497", "Ga 4.003 -0.003 47.497", "Ga -0.004 4.005 47.496", "As 1.998 -0.003 48.910", "As 6.006 4.005 48.910", "As 6.009 -0.003 48.910", "As 2.001 4.005 48.910", "Ga 2.000 2.001 50.325", "Ga 6.007 6.008 50.326", "Ga 2.000 6.008 50.326", "Ga 6.007 2.001 50.325", "As 4.004 2.003 51.741", "As -0.003 6.010 51.741", "As 4.004 6.006 51.741", "As -0.003 1.999 51.741", "Al -0.003 -0.003 53.155", "Al 4.004 4.004 53.156", "Ga 4.004 -0.003 53.153", "Ga -0.003 4.005 53.153", "As 2.001 -0.003 54.568", "As 6.008 4.005 54.568", "As 6.008 -0.003 54.568", "As 2.000 4.005 54.568", "Ga 2.001 2.001 55.983", "Ga 6.008 6.008 55.983", "Ga 2.001 6.008 55.983", "Ga 6.008 2.001 55.983"]}, "run_times": ["r²SCAN relaxation in our DFT code, 19 runs (160 atoms): 256 to 689 s each on 16 vCPUs (AMD EPYC).", "search of the dopant's sites with the learned potential PET-MAD (160 atoms): 133 s on 16 vCPUs (Intel Xeon).", "r²SCAN single point in our DFT code, 7 runs (160 atoms): 409 to 744 s each on 32 vCPUs (AMD EPYC).", "HSE06 single point in our DFT code, 10 runs (160 atoms): 171 to 220 s each on 32 vCPUs (AMD EPYC).", "r²SCAN single point in our DFT code, 10 runs (160 atoms): 81 to 159 s each on 16 vCPUs (AMD EPYC, Intel Xeon).", "HSE06 single point in our DFT code, 3 runs (160 atoms): 9,407 to 11,762 s each on 60 vCPUs (Intel Xeon).", "r²SCAN relaxation in our DFT code, 4 runs (320 atoms): 217 to 531 s each on 32 vCPUs (AMD EPYC).", "r²SCAN single point in our DFT code, 4 runs (320 atoms): 337 to 780 s each on 60 vCPUs (AMD EPYC, Intel Xeon).", "r²SCAN band edges of a bulk crystal in our DFT code, 4 runs (2 to 8 atoms): 2 to 15 s each on 16 vCPUs (AMD EPYC).", "HSE06 band edges of a bulk crystal in our DFT code, 2 runs (2 to 8 atoms): 8 to 34 s each on 16 vCPUs (AMD EPYC)."]}